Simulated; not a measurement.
{"material": "amorphous Zr₇₆Y₁₆La₈ oxide", "family": "amorphous high-κ oxides", "design": {"base": "Zr", "second": "La", "second_percent": 8, "third": "Y", "third_percent": 16, "fourth": null, "fourth_percent": 0, "nitrogen": 0}, "nominal_atomic_percent": {"La": 2.78, "O": 65.28, "Y": 5.56, "Zr": 26.39}, "method": "The learned potential PET-MAD-S 1.6 cooled 6 melts of about 98 atoms (starting temperature 3400 to 4200 K) at 75 to 280 K/ps, with its pressure corrected to DFT's, to 45% of their starting temperature, and then to 300 K in a few ps. r²SCAN+rVV10 then relaxed each glass's atoms and volume at 0 K. Springs kept the hot anions from pairing. So fast a quench leaves more disorder than a real glass has, and the composition may really crystallise or unmix. VASP then calculated the cells in r²SCAN+rVV10 at one k-point, without spin. A cell counts as relaxed if no force is over 0.15 eV/Å. A learned potential proposes how the ions follow a strain or a field, and directions in which it slides are pinned. That can leave one cell's modulus a fifth too high. The moduli are Voigt's averages, an upper bound. Neighbours are counted within 1.32 times the cation's usual distance to its three nearest anions, and their means are over the cations. The mean bond length averages each kind of bond's median. The formation energy is from the elements' crystals and molecules, whose runs had their own cutoff and k-meshes, with no correction. The electrons' responses are plain r²SCAN's. The spectrum is of independent electrons on a finer mesh, with the empty bands raised by HSE06's shift. Tauc's line is fitted where α is 30,000 to 200,000 per cm, and no gap is given where it ends well below the cells' lowest transitions. The index is at 633 nm, from ε∞ in a finite field, with that spectrum's dispersion.", "check_against_measurements": {"summary": "Against measurements on dense films and bulk glasses of oxides and oxynitrides, this method's mean error, and its root-mean-square error in a change, were: density 1% low and 5% (45 cases); Young's modulus 18% low and 21% (29 cases); index 1% high and 3% (34 cases); dielectric constant κ 3% low and 37% (76 cases); Tauc gap 13% low and 23% (31 cases, and 1 with no value). Over amorphous materials of all sorts, they were 1% high and 2% for 50 bond lengths, and 1% high and 13% for 53 coordination numbers. No formation energy or thermal conductivity was compared.", "properties": {"density": {"bar": "met", "least_change_taken_as_resolved": "12%"}, "Young's modulus": {"bar": "missed, with an error in a change of 21% (23% among films), against a bar of 11% and 64% for predicting no change", "least_change_taken_as_resolved": "26%"}, "refractive index": {"bar": "missed, with an error in a change of 4.1% among films, against a bar of 3.5% and 19% for predicting no change", "least_change_taken_as_resolved": "7%"}, "dielectric constant κ": {"bar": "missed, with an error in a change of 37% (45% among films), against a bar of 15% and 90% for predicting no change", "least_change_taken_as_resolved": "57%"}, "Tauc gap": {"bar": "missed, with an error in a change of 23%, against a bar of 9% and 39% for predicting no change", "least_change_taken_as_resolved": "26%"}, "mean bond length": {"bar": "missed, with an error in a change of 2.7% among films, against a bar of 2% and 22% for predicting no change", "least_change_taken_as_resolved": "4%"}, "mean coordination number": {"bar": "missed, with an error in a change of 13% (15% among films), against a bar of 10% and 69% for predicting no change", "least_change_taken_as_resolved": "17%"}}}, "known_limit": "In the comparison with measurements, five of nine films with much La or Zr had a calculated κ of 1.6 to 1.8 times the measured one, though two of LaLuO₃ had a third too little. So a rise in κ that comes from adding either may not be real.", "density_g_per_cm3": {"mean": 5.518, "standard_error": 0.045, "cells": 6}, "youngs_modulus_gpa": {"mean": 132.111, "standard_error": 1.48, "cells": 6}, "refractive_index": {"mean": 2.136, "standard_error": 0.009, "cells": 4}, "static_dielectric_constant": {"mean": 22.001, "standard_error": 0.501, "cells": 4}, "tauc_gap_ev": {"mean": 5.157, "standard_error": 0.027, "cells": 4}, "mean_coordination": {"mean": 6.554, "standard_error": 0.072, "cells": 6}, "mean_bond_length_angstrom": {"mean": 2.195, "standard_error": 0.006, "cells": 6}, "formation_energy_ev_per_atom": {"mean": -3.719, "standard_error": 0.005, "cells": 6}, "reuss_lower_bound_on_youngs_modulus_gpa": 122.946, "neighbours": {"La": {"O": {"number": 8.062, "median_distance_angstrom": 2.517}}, "O": {"La": {"number": 0.336, "median_distance_angstrom": 2.517}, "Y": {"number": 0.583, "median_distance_angstrom": 2.317}, "Zr": {"number": 2.562, "median_distance_angstrom": 2.125}}, "Y": {"O": {"number": 7.0, "median_distance_angstrom": 2.317}}, "Zr": {"O": {"number": 6.308, "median_distance_angstrom": 2.125}}}, "spectrum": {"note": "Near and below the gap it includes the defect states that so fast a quench leaves.", "photon_energy_ev": [4.2, 4.7, 5.2, 5.7, 6.2, 6.7, 7.2, 7.7, 8.2], "epsilon_2": [0.0, 0.0, 0.041, 0.486, 1.646, 3.487, 4.999, 5.596, 5.647]}, "notes_on_the_results": {"remarks": ["1 of the 6 melts showed Bragg peaks at first, and ended amorphous only when cooled again, faster.", "HSE06's highest filled and lowest empty levels at Γ, which may be a defect's, lie 5.05, 5.03, 5.11, 5.19 eV apart in the cells. It puts the six levels on each side of the gap 1.13 eV further apart, on average, than r²SCAN does.", "Tauc's line is fitted to the cells' mean r²SCAN spectrum of independent electrons, raised by that much, where α is 30,000 to 200,000 cm⁻¹. α first reaches 10,000 cm⁻¹ at 5.35 eV and 100,000 cm⁻¹ at 5.95 eV.", "The cells' own indices are 2.149, 2.116, 2.129, 2.151, and those cells' mean density is 5.485 g/cm³."]}, "run_times": ["melt and quench on the learned potential PET-MAD-S 1.6 (with VASP's single points, to correct its pressure), 6 runs (98 atoms): 3,653 to 5,943 s each on 4 vCPUs (Intel Xeon).", "r²SCAN+rVV10 relaxation in VASP, 6 runs (98 atoms): 468 to 2,687 s each on 16 vCPUs (AMD EPYC, Intel Xeon).", "r²SCAN response to a field in VASP, 4 runs (98 atoms): 1,773 to 4,096 s each on 16 vCPUs (AMD EPYC, Intel Xeon).", "r²SCAN+rVV10 force constants in VASP, 4 runs (98 atoms): 540 to 1,852 s each on 16 vCPUs (AMD EPYC, Intel Xeon).", "r²SCAN+rVV10 elastic constants in VASP, 6 runs (98 atoms): 884 to 1,646 s each on 16 vCPUs (AMD EPYC, Intel Xeon).", "HSE06 levels in VASP, 4 runs (98 atoms): 309 to 1,028 s each on 16 vCPUs (AMD EPYC).", "r²SCAN optical spectrum in VASP, 4 runs (98 atoms): 950 to 1,566 s each on 16 vCPUs (AMD EPYC)."]}